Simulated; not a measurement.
{"formula": "GdP5", "space_group": "P2_1/m", "property": "refractive index and optical absorption", "method": {"name": "r²SCAN by independent particles, moved to HSE06's gap, without excitons, local fields, phonons or spin–orbit coupling", "program": "dft", "known_error": "We have no test on magnets, and in our tests on 54 other crystals with direct gaps over 1.2 eV, it missed the refractive index measured below the gap by 3% on average."}, "notes": ["In a magnet one shift for all transitions is crude, and those within an ion's own shell, which colour many such crystals, are missing. r²SCAN misplaces the f levels of Gd, so the transitions from or to them are unreliable.", "The remaining notes are on the crystal's structure and ground state.", "r²SCAN can choose the wrong magnetic order, or give one to a crystal that really has none."], "caution": "Some of these results are doubtful; see the notes after them.", "values": {"refractive_index_at_long_wavelengths": 3.31, "electronic_permittivity": 11.0, "refractive_index_at_589_nm": 3.74, "refractive_index_at_589_nm_by_polarisation": {"along c": 3.51, "along b": 3.8, "perpendicular to the bc plane": 3.9}, "birefringence_at_long_wavelengths": 0.149, "birefringence_at_589_nm": 0.382, "abbe_number": null, "onset_of_direct_absorption_at_1_per_μm_eV": 1.37, "onset_above_band_gap_eV": 0.74, "onset_of_direct_absorption_at_10_per_μm_eV": 2.23, "direct_absorption_at_589_nm_per_μm": 8.2, "efficiency_of_an_ideal_solar_cell_0.5_μm_thick_by_direct_absorption_percent": 10.6}, "structure": {"cell": {"a": 4.987, "b": 9.468, "c": 5.395, "beta": 102.36}, "sites": [["Gd", "2e", 0.0059, 0.25, 0.3493], ["P", "2e", 0.2844, 0.25, 0.898], ["P", "4f", 0.2897, 0.5298, 0.4025], ["P", "4f", 0.3844, 0.5914, 0.0454]], "relaxed_in": "r²SCAN", "starting_structure": "a measured one from the Crystallography Open Database"}, "ground_state": {"method": "r²SCAN", "program": "dft", "energy_above_hull_meV_per_atom": 0, "magnetic_order": "antiferromagnetic"}, "notes_on_the_results": {"notes": ["Every transition is moved up by 0.37 eV, which makes the least direct gap 0.81 eV, as in HSE06. The band gap in HSE06 is 0.62 eV, and without phonons nothing is absorbed between the two.", "The transition across r²SCAN's least direct gap is forbidden or nearly so: its Kane energy 2|p|²/m is under 0.01 eV. The first transition at that point whose mean Kane energy is 1 eV or more lies 1.68 eV higher.", "Direct absorption that is under 1 per μm, but can still matter in a thick piece, begins at the least direct gap of 0.81 eV.", "Some polarisation reaches 1 per μm at 1.34 eV, and at 1.68 eV all of them do, a spread of 0.34 eV. The first polarisation lies at 18° from c and the last at 32° from a, 89° apart.", "Up to 8 eV, the mean ε₂, smoothed, has a peak of 14 at 5.2 eV.", "Light of 589 nm lies above the direct gap, so the index there is the real part of a complex one, which we haven't tested and which can change fast with the wavelength. The mean index rises by 0.1213 from 656 to 486 nm, for an Abbe number of 22.6, which doesn't count, since the crystal absorbs at or near those wavelengths.", "Sunlight (AM1.5G) offers 61.4 mA/cm² above the band gap of 0.62 eV, of which a film 500 nm thick on a mirror, with no reflection at its front, absorbs 33.9 by direct transitions. With only the radiative loss of a perfect absorber with that gap, a film's efficiency would be 10.6%.", "The onsets share the error of HSE06's gap. In our tests on 27 semiconductors to which it gave under 1 eV, HSE06 missed the measured gap by 0.2 eV on average.", "The remaining notes are on the crystal's structure and ground state.", "In r²SCAN, a gap as narrow as this crystal's is often half the real one, or less."]}, "run_times": {"this_property": ["HSE06 single point with band energies, 2 runs (24 atoms, 16 k-points, spin-polarised): 49 s (bands at 5 k-points) and 57 s (bands at 3 k-points) on 16 vCPUs (AMD EPYC).", "PBEsol+U single point, 2 runs (24 atoms, 6 k-points, spin-polarised): 10 s each on 4 vCPUs (AMD EPYC).", "PBEsol+U search for the lowest filling of the orbitals (24 atoms, 6 k-points, spin-polarised, light settings): 33 s on 4 vCPUs (AMD EPYC).", "HSE06 single point with band energies (24 atoms, 16 k-points, bands at 3 k-points, spin-polarised): 6.7 min on 16 vCPUs (AMD EPYC).", "r²SCAN single point with independent-particle optics, 2 runs (24 atoms, 84 k-points, spin-polarised): 59 s (1 k-point for the optics, 78 empty bands) and 34 min (143 empty bands) on 16 vCPUs (AMD EPYC).", "Together these used 12 vCPU-hours."]}}